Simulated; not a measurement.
{"formula": "Y4AgGa3", "space_group": "P4/mmm", "property": "Bader charges", "method": {"name": "r²SCAN, with Bader's analysis of the density", "program": "our DFT code", "known_error": "In our tests on over 100 crystals, our DFT code's and VASP's mean charges of an element differed by 0.01 e in the median, and by about 0.3 e at most, in perchlorates, where our DFT code's match a calculation with all the electrons."}, "notes": ["A Bader charge is not an oxidation state: in a salt it's usually smaller, and in an alloy it also counts how the atoms share the space.", "Our own script averages the atoms' charges, and gives any maximum of the density on a bond between two like atoms of a non-metal or metalloid to those atoms.", "Electrons between the atoms, as in an electride, count as an atom's unless the density has a maximum there."], "values": {"mean_charges_e": {"Y": 1.5, "Ag": -1.34, "Ga": -1.55}, "mean_basin_volumes_Å3": {"Y": 17.2, "Ag": 28.2, "Ga": 29.2}}, "structure": {"cell": {"a": 5.047, "c": 7.248}, "sites": [["Y", "4i", 0, 0.5, 0.2524], ["Ag", "1a", 0, 0, 0], ["Ga", "1b", 0, 0, 0.5], ["Ga", "1c", 0.5, 0.5, 0], ["Ga", "1d", 0.5, 0.5, 0.5]], "relaxed_in": "r²SCAN", "starting_structure": "a calculated one from the Alexandria database"}, "ground_state": {"method": "r²SCAN", "program": "our DFT code", "energy_above_hull_meV_per_atom": 69, "magnetic_order": "none"}, "run_times": {"this_property": ["Our DFT code, r²SCAN single point with Bader charges (8 atoms, 490 k-points): 20 s on 4 vCPUs (AMD EPYC)."]}}